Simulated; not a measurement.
{"formula": "FeRhPd2", "space_group": "Pmmn", "property": "magnetic ground state among collinear orders", "method": {"name": "r²SCAN", "program": "dft", "known_error": "On metals of V to Ni other than oxides and halides in our tests, it told rightly whether a magnet has a net moment or is an antiferromagnet in 82 of 96, made strong magnets' net moments 14% too large on average, and gave moments to 13 of 22 that have no magnetic order. Its competing phases and elements may have used any of our builds. Put on one zero, their energies agreed within 0.13 meV per atom in nine of ten, but about one magnetic run in fifty ended in another state."}, "notes": ["The moments are spins alone, and a site's is that within a sphere whose radius is about 0.4 of its atom's shortest bond.", "Moments that are too large can reverse the polarisation's sign, as they do in iron.", "r²SCAN puts the magnetic metals Cr, Fe and Co too low in energy beside many of their compounds, so one that has been made can seem unstable, most of all where that element is among its competing phases.", "In our tests r²SCAN made most magnetic metals' net moments too large, a few by over half. A weak moment can be several times too large, and even a large one may not be real."], "caution": "Some of these results are doubtful; see the notes after them.", "structure": {"origin_choice": 2, "cell": {"a": 4.397, "b": 5.395, "c": 4.774}, "sites": [["Fe", "2a", 0.25, 0.25, 0.1582], ["Rh", "2b", 0.25, 0.75, 0.1598], ["Pd", "4e", 0.25, 0.001, 0.6665]], "relaxed_in": "r²SCAN", "starting_structure": "a calculated one from the Alexandria database"}, "values": {"magnetic_order": "ferromagnetic", "kind_of_order_is_decided_in_this_method": true, "net_moment_μB_per_formula_unit": 5.17, "magnetisation_T": 1.06, "site_moments_μB": {"Fe": 3.45, "Rh": 1.07, "Pd": 0.43}, "spin_polarisation_at_fermi_level_percent": -55, "list_of_orders": [{"order": "parallel spins", "energy_meV_per_magnetic_atom": 0}, {"order": "spins opposed in 1/4 of the Fe–Fe pairs at 3.79 Å, half at 4.39 Å and 1/6 at 4.77 Å", "energy_meV_per_magnetic_atom": 145}, {"order": "spins opposed in half of the Fe–Fe pairs at 3.79 Å, none at 4.39 Å and 1/3 at 4.77 Å", "energy_meV_per_magnetic_atom": 163}, {"order": "spins opposed in none of the Fe–Fe pairs at 3.79 Å, none at 4.39 Å and all at 4.77 Å", "energy_meV_per_magnetic_atom": 183}, {"order": "spins opposed in all of the Fe–Fe pairs at 3.79 Å, none at 4.39 Å and 1/3 at 4.77 Å", "energy_meV_per_magnetic_atom": 229}]}, "ground_state": {"method": "r²SCAN", "program": "dft", "energy_above_hull_meV_per_atom": 74}, "notes_on_the_results": {"notes": ["By their coarse meshes of k-points, the list's energies can be several meV off.", "The polarisation is averaged over about 0.1 eV, and is negative since it favours the minority spin.", "This is the lowest state found from 13 collinear starts. The list's distances and energies, per Fe, are from rougher runs with fewer k-points, on the structure relaxed from parallel spins. With the two compared states relaxed and with the full k-points, the best other state (spins opposed in half of the pairs at 3.79 Å, none at 4.39 Å and 1/3 at 4.77 Å) lies 152 meV per Fe higher. The list leaves out further states, from +202 up.", "The ground state leaves out spin–orbit coupling, which is strong on Rh, and can change or remove the moments, and with them the order and any gap."]}}